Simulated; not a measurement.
{"formula": "MnRhZn2", "space_group": "Fm-3m", "property": "altermagnetism and spin splitting", "method": {"name": "r²SCAN", "program": "dft", "known_error": "Its classing of a given order agreed with a second analysis for all 137 antiferromagnets in our tests, so it is as sure as the calculated order and structure."}, "notes": ["In the calculated order, spins are opposed in half of the Mn–Mn pairs at 4.25 Å and in all at 6.02 Å. The real crystal's pattern can be another.", "The remaining notes are on the crystal's structure and ground state.", "r²SCAN can give a metal moments that are too large, or that the real one lacks, and can choose the wrong order."], "caution": "The crystal's structure or ground state is in some doubt; see the notes after the results.", "structure": {"cell": {"a": 6.016}, "sites": [["Mn", "4a", 0, 0, 0], ["Rh", "4b", 0.5, 0.5, 0.5], ["Zn", "8c", 0.25, 0.25, 0.25]], "relaxed_in": "r²SCAN", "starting_structure": "a calculated one from the Open Quantum Materials Database"}, "values": {"is_altermagnet": false, "largest_spin_moment_within_a_sphere_μB": 3.83}, "ground_state": {"method": "r²SCAN", "program": "dft", "energy_above_hull_meV_per_atom": 0, "magnetic_order": "antiferromagnetic"}, "notes_on_the_results": {"notes": ["It isn't an altermagnet, since a translation takes one spin's atoms to the other's, which makes the two spins' bands the same at every k-point. None of the orders that were searched is one.", "The remaining notes are on the crystal's structure and ground state.", "In its magnetic order, a distortion strains the crystal by up to 0.3%, which is averaged out in the structure that is given."]}}